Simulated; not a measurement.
{"formula": "HgCd2S3", "space_group": "Cmc2_1", "property": "point defect", "of": {"defect": "Li on Hg's site"}, "method": {"name": "HSE06 supercell at one k-point, with the atoms held where r²SCAN+rVV10 left them after a search in PBEsol, and corrected for its size", "program": "VASP 6.6.1, with our DFT code for the band gap and the permittivities, and pydefect 0.10.1 for the correction"}, "notes": ["Charges from +1 to −1 were calculated, in a supercell of 48 atoms whose images lie 9.9 Å apart. There, at one mean-value k-point, away from Γ, VASP relaxed ten defect structures with PBEsol, and then, with r²SCAN+rVV10, the best at each charge that the defect held. A relaxation stops, often at its first step in the second functional, once it is predicted to gain under 4 meV more in the first or 8 meV in the second, and that gain is counted. One that runs out of steps may have up to 50 meV left. The size correction (after Kumagai and Oba) uses a static permittivity of 11.0 to 12.2 by axis.", "This Li has no valence electron left to give once the defect's charge is −1, so at +1 the further holes are on the host's atoms. Only the nearest neighbours are listed, so longer bonds may be left out.", "The remaining notes are on the crystal's structure and ground state.", "Without spin–orbit coupling, a narrow gap in r²SCAN+rVV10 of a compound of Sb, Te, Hg or Tl can be too wide as well as too narrow."], "values": {"host_band_gap_eV": 1.61, "stable_charges": [1, -1], "transition_levels": [{"charges": "+1/-1", "above_valence_band_eV": 0.24, "below_conduction_band_eV": 1.38}]}, "structure": {"cell": {"a": 12.447, "b": 7.189, "c": 6.767}, "sites": [["Hg", "4a", 0, 0.1678, 0], ["Cd", "8b", 0.1669, 0.3331, 0.4997], ["S", "4a", 0, 0.1683, 0.6216], ["S", "8b", 0.1679, 0.3351, 0.125]], "relaxed_in": "r²SCAN+rVV10", "starting_structure": "a calculated one from the Alexandria database"}, "ground_state": {"method": "r²SCAN+rVV10", "program": "our DFT code", "energy_above_hull_meV_per_atom": 17, "magnetic_order": "none"}, "notes_on_the_results": {"notes": ["VASP then ran HSE06 on two of the defect's structures and on the perfect cell, with the atoms held. Those are the states that were stable in r²SCAN or might become so, and the hybrid hasn't tested any other charge. The valence-band top is the perfect cell's highest level, moved by r²SCAN's step from its k-point to the true top, and the gap of 1.6 eV is HSE06's by our DFT code. These values leave out spin–orbit coupling, which narrows the ground state's gap by 0.02 eV.", "As the Fermi level rises through the gap, the defect's charge goes from +1 to −1. (+1/−1) lies 0.24 eV above the valence-band top and 1.38 eV below the conduction-band bottom. It takes more than one electron at once (negative U), and there the charge 0 lies 0.17 eV higher by a hydrogen-like estimate.", "Counting from the valence-band top, the study from r²SCAN+rVV10's energies, in the same gap, has (+1/−1) at 0.07 eV.", "At a charge of −1, it has 4 S at 2.44 Å, where Hg had 4 S at 2.56 Å. At a charge of +1, it has 4 S at 2.28 to 2.40 Å, where Hg had 4 S at 2.56 Å, and lies 0.5 Å off the site, and 2 S atoms have moved 1.0 to 1.1 Å off their sites, and two S have formed a bond of 2.11 Å."], "on_the_method": {"known_error": "Only two deep acceptors' levels were checked, which were 0.06 and 0.13 eV deeper than measured."}}, "run_times": {"this_property": ["Our DFT code, r²SCAN single point, 2 runs (12 atoms): 9 s (36 k-points) and 24 s (128 k-points) on 4 vCPUs (AMD EPYC).", "Our DFT code, r²SCAN single point with band energies, 2 runs (12 atoms, 36 k-points): 11 s (bands at 4 k-points) and 29 s (bands at 55 k-points) on 4 vCPUs (AMD EPYC).", "Our DFT code, HSE06 single point (12 atoms, 64 k-points): 2.5 min on 16 vCPUs (Intel Xeon).", "Our DFT code, r²SCAN single point with band energies (12 atoms, 64 k-points, bands at 4 k-points): 25 s on 4 vCPUs (Intel Xeon).", "Our DFT code, r²SCAN DFPT Γ-point phonons, permittivity and Born charges with their ground state (12 atoms, 96 k-points, 336-point k-mesh for the density and further k-points of its own for the field's response): 4.8 min on 16 vCPUs (Intel Xeon).", "pydefect, finite-size charge corrections, 11 runs: 2 s each on 4 vCPUs, summing to 22 s.", "Its runs, timed or not, include those on the perfect crystal, and the semilocal search for the defect's structures."]}}